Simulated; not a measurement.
{"formula": "ZrPtGa", "space_group": "P-62c", "property": "pair of antisites", "of": {"defect": "Ga and Pt on each other's sites", "charge": 0}, "method": {"name": "r²SCAN supercell, relaxed in a fixed cell", "program": "dft", "known_error": "It wasn't checked against measurement; in our tests larger cells changed it by up to 0.52 eV, and may change it by more where the two atoms aren't neighbours or leave their sites."}, "notes": ["Two nearby atoms of unlike elements, from among Ga, Pt and Zr, were exchanged in a supercell of 54 atoms that repeats every 10.1 Å, and all atoms were relaxed in the fixed cell.", "An element's sites are numbered in the order in which the structure lists them.", "The values leave out spin–orbit coupling."], "values": {"energy_to_exchange_two_nearby_atoms_eV": 1.19}, "structure": {"cell": {"a": 7.156, "c": 7.122}, "sites": [["Zr", "6h", 0.0219, 0.4087, 0.25], ["Pt", "2b", 0, 0, 0.25], ["Pt", "4f", "1/3", "2/3", 0.5316], ["Ga", "6g", 0.7332, 0, 0]], "relaxed_in": "r²SCAN", "starting_structure": "a calculated one from the Materials Project"}, "ground_state": {"method": "r²SCAN", "program": "dft", "energy_above_hull_meV_per_atom": 0, "magnetic_order": "none"}, "notes_on_the_results": {"notes": ["The cheapest pair is Ga–Pt2 (2.67 Å), whose exchange takes 1.19 eV.", "The mean distance to the atoms that were nearest to each site goes from 2.64 to 2.75 Å with Pt on Ga's site (3 Pt and 1 Ga, which end at 2.54 to 2.85 Å) and from 2.78 to 2.79 Å with Ga on Pt2's site (6 Zr, 1 Pt and 2 Ga, which end at 2.54 to 2.94 Å).", "A learned potential (PET-OMat) gave DFT its first guesses, and found no other low minimum by pushing the atoms around this pair, leaving aside any in which it goes back. Also relaxed: Ga–Pt1 (2.61 Å), 0.43 eV higher. That comparison is only on the relaxation's coarser k-points. Further pairs were relaxed only with that potential, which puts Ga–Zr (3.01 Å), Ga–Zr (3.15 Å), Ga–Zr (2.99 Å) and 3 more higher, though it can misrank them.", "The remaining notes are on the crystal's structure and ground state.", "Spin–orbit coupling takes the ground state's density of states at the Fermi level from 0.36 to 0.27 per eV per atom."]}, "run_times": {"this_property": ["The learned potential PET-OMat, relaxations of a supercell with an antisite pair (54 atoms, 8 defect positions): 23 s on 16 vCPUs (Intel Xeon).", "r²SCAN relaxation in a fixed cell, 3 runs (54 atoms, 3×3×3 k-mesh): from 55 s (4 steps) to 1.9 min (5 steps) on 16 vCPUs, summing to 4.3 min.", "r²SCAN single point, 6 runs: from 88 s (54 atoms, 3×3×3 k-mesh, spin-polarised) to 4.8 min (54 atoms, 175 k-points) on 16 vCPUs, summing to 15 min.", "r²SCAN single point (18 atoms, 81 k-points): 47 s on 4 vCPUs (Intel Xeon).", "Together these used 5.3 vCPU-hours.", "Its runs, timed or not, include those on the perfect crystal."]}}